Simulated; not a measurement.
{"material": "amorphous Ga₃₀Zn₂₉In₂₁Al₂₀ oxide", "family": "amorphous oxide semiconductors", "design": {"base": "In", "second": "Al", "second_percent": 20, "third": "Zn", "third_percent": 29, "fourth": "Ga", "fourth_percent": 30}, "nominal_atomic_percent": {"Al": 8.49, "Ga": 12.74, "In": 8.92, "O": 57.54, "Zn": 12.31}, "method": "One cell of this glass, which learned potentials quenched from the melt and DFT then relaxed. One cell's values scatter about the glass's. Springs kept the hot anions from pairing. So fast a quench leaves more disorder than a real glass has, and the composition may really crystallise or unmix. VASP then calculated the cells in r²SCAN+rVV10 at one k-point, without spin. A cell counts as relaxed if no force is over 0.15 eV/Å. A learned potential proposes how the ions follow a strain or a field, and directions in which it slides are pinned. That can leave one cell's modulus a fifth too high. The moduli are Voigt's averages, an upper bound. Neighbours are counted within 1.32 times the cation's usual distance to its three nearest anions, and their means are over the cations. The mean bond length averages each kind of bond's median. The formation energy is from the elements' crystals and molecules, whose runs had their own cutoff and k-meshes, with no correction. The electrons' responses are plain r²SCAN's. The spectrum is of independent electrons on a finer mesh, with the empty bands raised by HSE06's shift. Tauc's line is fitted where α is 30,000 to 200,000 per cm, and no gap is given where it ends well below the cells' lowest transitions. The index is at 633 nm, from ε∞ in a finite field, with that spectrum's dispersion.", "check_against_measurements": {"summary": "Against measurements on dense films and bulk glasses of oxides and oxynitrides, this method's mean error, and its root-mean-square error in a change, were: density 1% low and 5% (45 cases); Young's modulus 18% low and 21% (29 cases); index 1% high and 3% (34 cases); dielectric constant κ 3% low and 37% (76 cases); Tauc gap 13% low and 23% (31 cases, and 1 with no value). Over amorphous materials of all sorts, they were 1% high and 2% for 50 bond lengths, and 1% high and 13% for 53 coordination numbers. No formation energy or thermal conductivity was compared.", "properties": {"density": {"bar": "met", "least_change_taken_as_resolved": "12%"}, "Young's modulus": {"bar": "missed, with an error in a change of 21% (23% among films), against a bar of 11% and 64% for predicting no change", "least_change_taken_as_resolved": "26%"}, "refractive index": {"bar": "missed, with an error in a change of 4.1% among films, against a bar of 3.5% and 19% for predicting no change", "least_change_taken_as_resolved": "7%"}, "dielectric constant κ": {"bar": "missed, with an error in a change of 37% (45% among films), against a bar of 15% and 90% for predicting no change", "least_change_taken_as_resolved": "57%"}, "mean bond length": {"bar": "missed, with an error in a change of 2.7% among films, against a bar of 2% and 22% for predicting no change", "least_change_taken_as_resolved": "4%"}, "mean coordination number": {"bar": "missed, with an error in a change of 13% (15% among films), against a bar of 10% and 69% for predicting no change", "least_change_taken_as_resolved": "17%"}}}, "atoms_in_the_cell": {"Al": 9, "Ga": 12, "In": 9, "O": 57, "Zn": 12}, "density_g_per_cm3": 5.103, "youngs_modulus_gpa": 106.736, "mean_coordination": 4.667, "mean_bond_length_angstrom": 1.97, "formation_energy_ev_per_atom": -2.095, "bulk_modulus_gpa": 90.977, "shear_modulus_gpa": 40.912, "failures": [], "structure_from_the_learned_potential": {"cubic_cell_side_angstrom": 10.762, "positions_angstrom": {"Al": [[5.451, 8.622, 1.97], [2.806, 9.46, 2.044], [1.87, 8.944, 9.885], [1.345, 6.017, 8.859], [7.657, 1.195, 4.67], [2.554, 2.081, 6.284], [9.256, 2.32, 1.852], [8.951, 1.414, 9.555], [9.799, 8.303, 8.666]], "Ga": [[3.551, 4.915, 3.024], [1.184, 2.786, 9.398], [6.116, 2.091, 8.204], [0.012, 5.562, 6.098], [0.518, 7.797, 3.308], [6.832, 7.041, 9.853], [7.688, 9.525, 0.538], [0.76, 3.034, 3.673], [3.227, 5.173, 6.272], [6.317, 5.945, 3.625], [5.427, 0.456, 2.987], [0.748, 0.61, 1.126]], "In": [[1.859, 10.045, 7.163], [7.318, 9.863, 8.293], [3.839, 8.042, 4.634], [4.123, 8.07, 7.889], [9.5, 5.337, 3.302], [9.636, 9.018, 5.548], [7.614, 4.257, 6.491], [6.386, 1.973, 0.318], [10.061, 1.613, 6.792]], "O": [[5.848, 3.611, 7.262], [0.017, 1.515, 2.78], [0.988, 2.09, 5.355], [10.702, 4.411, 4.642], [3.101, 9.882, 8.948], [7.796, 3.192, 1.18], [1.454, 9.614, 0.686], [5.898, 1.084, 4.614], [3.943, 8.546, 0.968], [8.234, 1.399, 3.018], [5.466, 5.7, 10.412], [4.878, 2.145, 9.615], [0.533, 9.238, 8.739], [7.439, 0.279, 10.297], [10.558, 9.444, 3.692], [10.425, 7.032, 4.931], [7.163, 6.007, 8.121], [2.77, 5.637, 1.521], [5.363, 4.668, 2.728], [1.928, 1.737, 0.052], [9.834, 1.296, 0.422], [8.427, 8.555, 9.723], [4.887, 1.615, 1.703], [2.236, 8.269, 3.24], [2.426, 3.395, 2.974], [6.593, 10.06, 2.104], [5.969, 0.432, 7.505], [10.681, 6.601, 2.043], [0.202, 10.553, 6.071], [9.022, 0.299, 8.145], [3.351, 5.936, 4.591], [5.391, 8.594, 6.1], [3.416, 3.464, 5.89], [10.287, 2.431, 8.744], [7.809, 6.015, 2.501], [2.188, 0.352, 2.496], [8.357, 2.365, 5.789], [5.925, 8.352, 8.819], [7.605, 2.576, 9.211], [3.18, 0.452, 5.975], [7.184, 5.869, 5.239], [8.701, 8.302, 7.203], [8.151, 10.289, 4.935], [1.291, 4.568, 9.897], [10.365, 3.834, 2.059], [2.646, 8.292, 6.407], [9.504, 4.766, 7.144], [8.247, 5.908, 10.604], [5.417, 7.475, 3.315], [4.213, 6.01, 7.55], [1.53, 5.541, 7.129], [10.497, 6.712, 8.91], [2.445, 7.26, 9.562], [4.299, 9.754, 3.166], [2.143, 1.892, 8.037], [6.611, 7.973, 0.744], [9.152, 9.077, 1.517]], "Zn": [[8.728, 10.202, 2.994], [3.054, 2.032, 1.784], [9.001, 5.387, 8.918], [8.958, 7.203, 1.109], [5.438, 4.962, 8.596], [5.054, 10.622, 5.913], [3.408, 0.994, 9.391], [3.839, 6.662, 0.318], [6.842, 7.302, 6.641], [1.016, 4.993, 1.131], [6.875, 4.896, 1.012], [0.963, 0.259, 4.143]]}}, "structure_relaxed_by_dft": {"cubic_cell_side_angstrom": 10.742, "positions_angstrom": {"Al": [[5.459, 8.619, 1.977], [2.811, 9.444, 2.049], [1.867, 8.918, 9.879], [1.351, 5.992, 8.856], [7.631, 1.207, 4.667], [2.543, 2.061, 6.257], [9.231, 2.32, 1.839], [8.919, 1.426, 9.524], [9.787, 8.274, 8.65]], "Ga": [[3.546, 4.903, 3.022], [1.182, 2.763, 9.381], [6.085, 2.093, 8.166], [0.016, 5.552, 6.099], [0.518, 7.788, 3.3], [6.83, 7.021, 9.834], [7.684, 9.524, 0.52], [0.75, 3.021, 3.654], [3.232, 5.156, 6.268], [6.312, 5.933, 3.617], [5.415, 0.477, 2.975], [0.721, 0.58, 1.138]], "In": [[1.848, 10.042, 7.169], [7.306, 9.842, 8.252], [3.833, 8.032, 4.642], [4.12, 8.06, 7.887], [9.481, 5.333, 3.314], [9.611, 9.011, 5.534], [7.601, 4.251, 6.505], [6.361, 1.981, 0.303], [10.044, 1.627, 6.771]], "O": [[5.809, 3.61, 7.22], [0.007, 1.493, 2.759], [0.979, 2.082, 5.336], [10.7, 4.409, 4.635], [3.099, 9.856, 8.947], [7.778, 3.187, 1.162], [1.448, 9.57, 0.705], [5.874, 1.109, 4.609], [3.956, 8.549, 0.965], [8.214, 1.422, 3.022], [5.453, 5.686, 10.401], [4.85, 2.17, 9.586], [0.529, 9.224, 8.74], [7.408, 0.296, 10.249], [10.542, 9.439, 3.685], [10.396, 7.022, 4.925], [7.158, 5.983, 8.108], [2.759, 5.656, 1.534], [5.361, 4.643, 2.717], [1.916, 1.702, 0.047], [9.792, 1.287, 0.407], [8.417, 8.542, 9.703], [4.864, 1.612, 1.671], [2.242, 8.255, 3.246], [2.416, 3.39, 2.953], [6.595, 10.064, 2.09], [5.933, 0.423, 7.49], [10.659, 6.583, 2.039], [0.196, 10.534, 6.07], [8.991, 0.316, 8.11], [3.356, 5.931, 4.589], [5.386, 8.578, 6.096], [3.406, 3.445, 5.865], [10.258, 2.437, 8.728], [7.804, 6.011, 2.493], [2.195, 0.35, 2.503], [8.337, 2.372, 5.781], [5.921, 8.344, 8.812], [7.583, 2.601, 9.167], [3.155, 0.433, 5.928], [7.195, 5.851, 5.228], [8.686, 8.281, 7.188], [8.118, 10.276, 4.925], [1.305, 4.546, 9.895], [10.332, 3.825, 2.059], [2.632, 8.284, 6.411], [9.501, 4.722, 7.142], [8.244, 5.888, 10.589], [5.417, 7.47, 3.319], [4.222, 6.006, 7.543], [1.54, 5.512, 7.133], [10.484, 6.685, 8.894], [2.444, 7.24, 9.554], [4.307, 9.737, 3.173], [2.13, 1.852, 8.009], [6.618, 7.958, 0.756], [9.165, 9.089, 1.497]], "Zn": [[8.727, 10.206, 2.979], [3.032, 2.031, 1.757], [8.994, 5.333, 8.919], [8.944, 7.202, 1.104], [5.426, 4.93, 8.596], [5.037, 10.601, 5.882], [3.41, 0.979, 9.398], [3.835, 6.659, 0.324], [6.836, 7.277, 6.627], [1.012, 4.984, 1.138], [6.859, 4.89, 1.013], [0.991, 0.253, 4.155]]}}, "run_times": ["melt and quench on the learned potential PET-MAD-S 1.6 (with VASP's single points, to correct its pressure), 6 runs (99 to 101 atoms): 2,155 to 3,870 s each on 16 vCPUs (AMD EPYC, Intel Xeon).", "r²SCAN+rVV10 relaxation in VASP, 6 runs (99 to 101 atoms): 871 to 7,910 s each on 16 vCPUs (AMD EPYC).", "r²SCAN response to a field in VASP, 4 runs (99 to 101 atoms): 1,295 to 2,804 s each on 16 vCPUs (AMD EPYC, Intel Xeon).", "r²SCAN+rVV10 force constants in VASP, 4 runs (99 to 101 atoms): 1,203 to 2,801 s each on 16 vCPUs (AMD EPYC).", "r²SCAN+rVV10 elastic constants in VASP, 6 runs (99 to 101 atoms): 2,144 to 3,846 s each on 16 vCPUs (AMD EPYC, Intel Xeon).", "HSE06 levels in VASP, 4 runs (99 to 101 atoms): 229 to 365 s each on 16 vCPUs (AMD EPYC, Intel Xeon).", "r²SCAN optical spectrum in VASP, 4 runs (99 to 101 atoms): 1,697 to 2,660 s each on 16 vCPUs (AMD EPYC, Intel Xeon)."]}